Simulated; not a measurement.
{"formula": "GeAs", "space_group": "C2/m", "property": "lattice thermal conductivity", "of": {"temperature_K": 600}, "method": {"name": "the phonons' Boltzmann equation with three-phonon, four-phonon and isotope scattering, and wave-like tunnelling between branches, on forces from r²SCAN+rVV10", "program": "The DFT code, phono3py 4.13 and FourPhonon 1.3, with our own scripts for the force constants", "known_error": "In our test of r²SCAN+rVV10 near 300 K on 14 crystals of layers or chains, and none of molecules, it was typically a factor of 1.4 from the measured value, and mostly too high."}, "notes": ["The conductivity is a mean over directions, for the perfect lattice as it is at 0 K, whether or not that survives to this temperature.", "The force constants were fitted to the forces in 118 randomly displaced supercells, with Born charges found by perturbation theory with r²SCAN.", "Across weak bonds the value is the least sure: in three layered crystals, other random supercells moved it by 11 to 24%, and the ratio of the best direction to the worst by up to 37%.", "The strongest bonds set the cubic forces' share, which says little of a loosely held atom.", "The carriers' medians are weighted by the heat that each mode carries, and that of the free path needn't be the product of the other two. These medians follow whichever modes still carry the heat, so more scattering can raise them.", "The carriers' speed along a direction is only its part that way, and the figures that name no direction are of the mean.", "Branches are counted from the lowest at each wavevector.", "The phonons' mesh has 714 wavevectors, and a listed mode's share of the heat is that of all its equivalent wavevectors together. The modes nearest Γ also stand for the longer waves that the mesh misses, so their shares, and those of the lowest frequencies, depend on the mesh.", "Tunnelling between branches is in the conductivity, and is left out of the shares of the heat and of the medians.", "The grains' walls are taken to scatter every phonon. The values by axis within one grain have the bulk crystal's tunnelling.", "An element's sites are numbered in the order in which the structure lists them.", "Wavevectors q are in the reciprocal axes of the conventional cell."], "caution": "The crystal's structure or ground state is in some doubt; see the notes after the results.", "values": {"conductivity_W_per_m_K": 6.8, "conductivity_by_axis_W_per_m_K": {"a": 2.4, "b": 14, "c": 3.2}, "principal_conductivities_W_per_m_K": [1.1, 5.5, 14], "isotopically_pure_conductivity_W_per_m_K": 6.9, "conductivity_in_100_nm_grains_W_per_m_K": 4.1, "conductivity_by_axis_within_one_100_nm_grain_W_per_m_K": {"a": 1.4, "b": 8.7, "c": 1.8}, "frequency_below_which_heat_is_carried_in_100_nm_grains_cm-1": {"50%": 62, "90%": 113}, "percent_of_heat_by_the_lowest_three_branches_in_100_nm_grains": 45, "lattice_thermal_diffusivity_mm2_per_s": 3.9, "isochoric_heat_capacity_MJ_per_m3_K": 1.72, "heat_carriers": {"median_free_path_nm": 43, "median_speed_km_per_s": 2.1, "median_lifetime_ps": 19, "percent_of_heat_capacity_that_carries_half_the_heat": 2.0}, "heat_carriers_along_the_best_direction": {"median_speed_km_per_s": 1.9, "median_lifetime_ps": 16, "percent_of_heat_capacity_that_carries_half_the_heat": 2.1}, "heat_carriers_along_the_worst_direction": {"median_speed_km_per_s": 0.84, "median_lifetime_ps": 28, "percent_of_heat_capacity_that_carries_half_the_heat": 0.4}, "frequency_below_which_heat_is_carried_cm-1": {"50%": 50, "90%": 107}, "percent_of_heat_by_frequency_cm-1": {"0 to 20": 9, "20 to 40": 32, "40 to 60": 21, "60 to 80": 13, "80 to 100": 11, "100 to 120": 9, "over 120": 5}, "percent_of_heat_by_branch": {"1": 14, "2": 21, "3": 23, "4": 9, "5": 5, "6": 3, "7 to 36": 25}, "modes_that_carry_the_most_heat": [{"branch": 3, "at": "q = (0, 1/17, 0)", "equivalent_wavevectors": 2, "frequency_cm-1": 26, "speed_km_per_s": 4.8, "lifetime_ps": 160, "percent_of_heat": 3.9}, {"branch": 3, "at": "q = (0, 1/17, 1/7)", "equivalent_wavevectors": 4, "frequency_cm-1": 31, "speed_km_per_s": 4.5, "lifetime_ps": 87, "percent_of_heat": 3.3}, {"branch": 2, "at": "q = (0, 0, 1/7)", "equivalent_wavevectors": 2, "frequency_cm-1": 11, "speed_km_per_s": 2.4, "lifetime_ps": 380, "percent_of_heat": 2.3}, {"branch": 3, "at": "q = (1/3, 0, 0)", "equivalent_wavevectors": 2, "frequency_cm-1": 25, "speed_km_per_s": 3.7, "lifetime_ps": 90, "percent_of_heat": 1.9}, {"branch": 3, "at": "q = (0, 0, 1/7)", "equivalent_wavevectors": 2, "frequency_cm-1": 22, "speed_km_per_s": 4.4, "lifetime_ps": 75, "percent_of_heat": 1.5}, {"branch": 3, "at": "q = (1/3, 1/17, −1/7)", "equivalent_wavevectors": 4, "frequency_cm-1": 32, "speed_km_per_s": 4.2, "lifetime_ps": 38, "percent_of_heat": 1.5}, {"branch": 3, "at": "q = (1/3, 1/17, 0)", "equivalent_wavevectors": 4, "frequency_cm-1": 37, "speed_km_per_s": 4.3, "lifetime_ps": 34, "percent_of_heat": 1.4}, {"branch": 2, "at": "q = (1/3, 1/17, 0)", "equivalent_wavevectors": 4, "frequency_cm-1": 21, "speed_km_per_s": 2.5, "lifetime_ps": 92, "percent_of_heat": 1.4}], "heat_capacity_weighted_anharmonic_linewidth_percent_of_frequency": 1.1, "cubic_forces_at_classical_thermal_displacements_percent_of_harmonic": 21, "four_phonon_percent_of_heat_carrying_phonons_scattering": 13, "tunnelling_percent_of_conductivity": 1}, "structure": {"cell": {"a": 15.964, "b": 3.783, "c": 9.617, "beta": 102.86}, "sites": [["Ge", "4i", 0.0678, 0, 0.0901], ["Ge", "4i", 0.2576, 0, 0.7117], ["Ge", "4i", 0.3713, 0, 0.578], ["As", "4i", 0.034, 0, 0.3301], ["As", "4i", 0.3426, 0, 0.3171], ["As", "4i", 0.3433, 0, 0.9561]], "relaxed_in": "r²SCAN+rVV10", "starting_structure": "a calculated one from the Materials Project"}, "ground_state": {"method": "r²SCAN+rVV10", "program": "dft", "energy_above_hull_meV_per_atom": 0, "magnetic_order": "none"}, "notes_on_the_results": {"notes": ["The direction of the lowest principal value lies 33° from a.", "The conductivity would be 18% higher without four-phonon scattering, and 9% lower in the relaxation-time approximation.", "Our own correction for the longest sound waves, which phono3py's mesh samples poorly, gives 9% of the conductivity.", "By the fitted force constants, the lowest optical mode at Γ is 55 cm⁻¹, with 53% of its kinetic energy on Ge (23% on Ge2 and 22% on Ge3) and 47% on As (21% on As1 and 15% on As2); and the lowest mode of the waves that double the cell, at q = (0, 0, 1/2), is 22 cm⁻¹, with 58% of its kinetic energy on As (31% on As3 and 17% on As1) and 42% on Ge (30% on Ge1). Under 40 cm⁻¹ the fit can be off by tens of cm⁻¹, and can hide a weak instability.", "A separate calculation of its harmonic spectrum, by frozen waves, found no imaginary mode at its own wavevectors.", "The remaining notes are on the crystal's structure and ground state.", "At its size, the gap in r²SCAN+rVV10 is typically 20 to 40% too narrow, by our tests, and can be under half the real one."]}, "run_times": {"this_property": ["Drawing of randomly displaced supercells: 2 s on 4 vCPUs (AMD EPYC).", "r²SCAN+rVV10 single point, 122 runs: from 7 s (36 atoms, 2×2×2 k-mesh) to 57 s (60 atoms, 18 k-points) on 16 vCPUs, summing to 36 min.", "r²SCAN DFPT permittivity and Born charges with their ground state (12 atoms, 144 k-points, further k-points of its own for the field's response): 1.8 min on 16 vCPUs (AMD EPYC).", "phono3py and FourPhonon, phonon Boltzmann transport with three-phonon scattering and randomly sampled four-phonon processes, after a fit of force constants to given forces (12 atoms, 714 three-phonon q-points): 5.4 min on 16 vCPUs (AMD EPYC).", "Together these used 12 vCPU-hours."]}}